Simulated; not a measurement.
{"formula": "Cu2P3O10", "space_group": "P2_1/m", "property": "magnetic ground state among collinear orders", "method": {"name": "r²SCAN", "program": "dft", "known_error": "On oxides and halides that come out as metals without a U in our tests, it told rightly whether a magnet has a net moment or is an antiferromagnet in 25 of 44, and gave moments to 32 of 38 that have no magnetic order. Its competing phases and elements may have used any of our builds. Put on one zero, their energies agreed within 0.13 meV per atom in nine of ten, but about one magnetic run in fifty ended in another state."}, "notes": ["The moments are spins alone, and a site's is that within a sphere whose radius is about 0.4 of its atom's shortest bond.", "A label such as O1 counts that element's sites, in the structure's order.", "Without a U, r²SCAN can turn an insulating oxide or halide with moments into a metal.", "r²SCAN can give a metal moments that are too large, or that the real one lacks, and can choose the wrong order."], "caution": "Some of these results are doubtful; see the notes after them.", "values": {"magnetic_order": "ferromagnetic", "kind_of_order_is_decided_in_this_method": false, "net_moment_μB_per_formula_unit": 3.0, "magnetisation_T": 0.21, "site_moments_μB": {"Cu": 0.92, "O1": 0.14, "O2": 0.04, "O4": 0.15, "O5": 0.07, "O6": 0.1, "O7": 0.12}, "spin_polarisation_at_fermi_level_percent": -100, "whole_band_gap_of_the_insulating_spin_eV": 5.74, "list_of_orders": [{"order": "spins opposed in none of the Cu–Cu pairs at 3.00 Å, none at 4.65 Å and all at 5.91 Å", "energy_meV_per_magnetic_atom": -0.2}, {"order": "parallel spins", "energy_meV_per_magnetic_atom": 0}, {"order": "spins opposed in all of the Cu–Cu pairs at 3.00 Å, all at 4.65 Å and all at 5.91 Å", "energy_meV_per_magnetic_atom": 3.5}, {"order": "spins opposed in all of the Cu–Cu pairs at 3.00 Å, all at 4.65 Å and none at 5.91 Å", "energy_meV_per_magnetic_atom": 3.9}]}, "structure": {"cell": {"a": 4.654, "b": 8.191, "c": 8.964, "beta": 100.68}, "sites": [["Cu", "4f", 0.0612, 0.0667, 0.3284], ["P", "2e", 0.3199, 0.25, 0.8162], ["P", "2e", 0.4825, 0.25, 0.1487], ["P", "2e", 0.598, 0.25, 0.5424], ["O", "2e", 0.2845, 0.25, 0.4461], ["O", "2e", 0.5292, 0.25, 0.9762], ["O", "2e", 0.5661, 0.25, 0.7142], ["O", "2e", 0.8039, 0.25, 0.2373], ["O", "4f", 0.1519, 0.0945, 0.7972], ["O", "4f", 0.2383, 0.5945, 0.4833], ["O", "4f", 0.3293, 0.094, 0.1769]], "relaxed_in": "r²SCAN", "starting_structure": "a calculated one from the Materials Project"}, "ground_state": {"method": "r²SCAN", "program": "dft", "energy_above_hull_meV_per_atom": 52}, "notes_on_the_results": {"notes": ["By their coarse meshes of k-points, the list's energies can be several meV off.", "The polarisation is averaged over about 0.1 eV, and is negative since it favours the minority spin.", "The magnetic order is undecided, since the lowest states are too close to rank with confidence. One of them has opposed spins and no net moment, and the values are for another.", "No state is clearly lower than this one, of those found from 19 collinear starts. The list's distances and energies, per Cu, are from rougher runs with fewer k-points, on the structure relaxed from parallel spins. With the full k-points, and relaxed only where that promised a gain, the best other state lies 0.2 meV per Cu lower. That is so slight that parallel spins are shown by convention. The list leaves out further states, from +5.1 up.", "It is a half-metal, with its gap in the majority spin."]}}